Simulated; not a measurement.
{"formula": "Ba4Ge2O", "space_group": "P2_1/m", "property": "band gap", "method": {"name": "HSE06, without phonons or spin–orbit coupling", "program": "dft", "known_error": "In our tests HSE06 closed several narrow gaps, of up to 0.3 eV, and an optical one of 0.75 eV. A zero can also be false where the real crystal has a lower symmetry."}, "notes": ["The calculation keeps the crystal's symmetry, so it could miss a gap that needs orbitals or charges to order, or atoms to pair."], "caution": "The crystal's structure or ground state is in some doubt; see the notes after the results.", "structure": {"cell": {"a": 7.909, "b": 7.438, "c": 8.542, "beta": 103.99}, "sites": [["Ba", "2e", 0.0587, 0.25, 0.3841], ["Ba", "2e", 0.5886, 0.25, 0.465], ["Ba", "4f", 0.2726, 0.501, 0.0637], ["Ge", "2e", 0.0084, 0.25, 0.7674], ["Ge", "2e", 0.3407, 0.25, 0.7454], ["O", "2e", 0.3155, 0.25, 0.259]], "relaxed_in": "r²SCAN", "starting_structure": "a calculated one from the Alexandria database"}, "values": {"band_gap_eV": 0.0}, "ground_state": {"method": "r²SCAN", "program": "dft", "energy_above_hull_meV_per_atom": 106, "band_gap_eV": 0.0, "magnetic_order": "none"}, "notes_on_the_results": {"notes": ["The valence and conduction bands overlap, by at least 0.16 eV.", "The remaining notes are on the crystal's structure and ground state.", "The ground state's bands, in r²SCAN, touch or overlap only slightly, and that functional can close a real gap."]}, "run_times": {"this_property": ["HSE06 single point with band energies (14 atoms, 36 k-points, bands at 11 k-points): 2.6 min on 32 vCPUs (AMD EPYC)."]}}